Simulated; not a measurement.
{"molecule": "BH2F", "what": "How fluoroborane ionises, takes up an electron and breaks into ions, in the gas", "formula": "H2BF", "about": "Each species is calculated as one molecule in vacuum, in its lowest form found. Molecules are chosen to fill series, and some have never been made.", "series": ["The ions of MH2F, in the gas", "The ions of BFX2, in the gas", "The ions of BH2X, in the gas", "The ions of BHₙF, in the gas", "The ions of BH₃₋ₙFₙ, in the gas", "Ions by the loss of H from MH2F, in the gas", "Ions by the loss of X from BFX2, in the gas", "Ions by the loss of H from BH2X, in the gas", "Ions by the loss of H from BH₃₋ₙFₙ, in the gas", "Ions by the loss of F from MH2F, in the gas", "Ions by the loss of F from BFX2, in the gas", "Ions by the loss of X from BH2X, in the gas", "Ions by the loss of F from BHₙF, in the gas", "Ions by the loss of F from BH₃₋ₙFₙ, in the gas"], "method": {"program": "PySCF 2.15.1, with density fitting. Our own code converges most of its orbitals, by direct minimisation, moves the atoms, and does some of its sums in a faster order.", "structures": "Relaxed in ωB97X-D3(BJ) and def2-TZVP (def2-SVP on C and H past 12 atoms), with core potentials beyond Kr, and with diffuse s and p functions for an anion. Differences of its forces gave the harmonic vibrations. Hirshfeld's charges and spins rest on spherical, spin-restricted Hartree–Fock atoms in their ground configurations, with fractional fillings.", "search": "A neutral's shapes, conformers and spins were searched with the learned potential OrbMol-v2, and then with DFT. Each ion was relaxed in its likely spins, first in def2-SVP, from the neutral's structure, from forms that the potential proposed and, with up to 8 atoms, from stretched and bent ones. It's the lowest form that any start reached, even if its bonds changed. Other isomers weren't searched for, and may lie lower.", "energies": "Differences of single points on those structures, with all electrons and scalar relativity (X2C), in x2c-TZVPPall with diffuse s, p and d functions (on H, x2c-TZVPall with a diffuse s). Each electronic state is the lowest found in ωB97X-D3(BJ), and the other methods start from it. Open shells are unrestricted, and so is a singlet where that was found to lower it. The main method is ωB97M-V, whose VV10 term is added after convergence, and B2GP-PLYP is a double hybrid. Each species has the spin that is lowest in ωB97M-V, unless all three other functionals put another lower. PBE0, and r²SCAN more so, tend to spread a hole or an extra electron too widely, which makes such ions too stable. An anion counts only if it holds its electron, in ωB97M-V and at its own structure, since the energy of one that doesn't depends on the basis.", "CCSD(T)": "On BHandHLYP's determinant of the same state, in x2c-QZVPPall with diffuse s to f functions (on H, x2c-TZVPPall with diffuse s and p). The empty orbitals are cut to the natural ones with fillings over about 10⁻⁴, and MP2 adds the rest. The valence is correlated, with the outer core of groups 1 to 12 and the filled d shell of groups 13 and 14. It isn't extrapolated to a complete basis.", "shared_terms": "Every method's value includes the same spin–orbit shift, from two-component X2C with Boettger's screening, in a split-valence basis, with 30% exact and 70% non-collinear Slater exchange, whose spin part is scaled where a transition metal's spin would otherwise change. In tests that scaling itself lowered a state by up to 0.14 eV (2% of an ionisation energy), and which states had it isn't recorded. The shift can also miss much of a degenerate level's lowering, which matters most in small radicals of heavy metals. Adiabatic values and thresholds are for 0 K, with the same unscaled zero-point energies. Vertical ones have none. An affinity is positive where the anion lies below the neutral.", "neutrals_whose_search_was_refined_in_PBE0-D3(BJ)_in_dft": ["BH2F", "BHF", "BH2"]}, "checks_against_measurements": ["On 58 measured vertical ionisation energies of main-group molecules (all closed-shell, and mostly halides, hydrides and organics), ωB97M-V is off by a mean of 0.14 eV (1.3%), which passes the limit of 3% that was set beforehand, as do its trends. Its mean signed error is -0.7%, and its largest is 0.64 eV. Its differences between related molecules are 8% off, and 123 of the 123 that are clearly not zero have the right sign. The other methods' mean errors are PBE0-D3(BJ) 2.6% on 58, r²SCAN-D4 3.9% on 58, B2GP-PLYP-D3(BJ) 1.5% on 58, CCSD(T) 0.8% on 57.", "On 34 measured adiabatic ionisation energies of main-group molecules (mostly small hydrides, halides and alkyls, and none of Ga, In, Sn or Zn), ωB97M-V is off by a mean of 0.16 eV (1.6%), which passes the limit of 3% that was set beforehand, as do its trends. Its mean signed error is -1.5%, and its largest is 0.49 eV. Its differences between related molecules are 6% off, and 62 of the 63 that are clearly not zero have the right sign. The other methods' mean errors are PBE0-D3(BJ) 2.0% on 52, r²SCAN-D4 2.6% on 52, B2GP-PLYP-D3(BJ) 1.4% on 52, CCSD(T) 0.7% on 52. Cases that ωB97M-V was probably fitted to don't count for it.", "On 16 measured thresholds of dissociative ionisation (of halomethanes, three hydrides and three carbonyls), ωB97M-V is off by a mean of 0.25 eV (2.1%), which passes the limit of 3% that was set beforehand, as do its trends. It had no case like this one, so this counts as unchecked.", "Vertical affinities and the other thresholds have no check of their own."], "check_of_the_search": "120 of these molecules, of up to 25 atoms, were drawn at random and calculated again from other starts, with twice the search. Of 63 main-group ones, 59 kept their ionisation energies and adiabatic affinity within 0.05 eV (about 0.5% of an ionisation energy), and in 1 a value changed by over 0.2 eV or only one search found the ion. Of 57 with a transition metal, 54 kept their ionisation energies and adiabatic affinity within 0.05 eV (about 0.5% of an ionisation energy), and in none a value changed by over 0.2 eV or only one search found the ion.", "check_in_a_second_code": "Psi4 1.11 repeated ωB97M-V's single points for 56 small molecules drawn at random, from its own first guess and with no search for the electronic state. Of 99 adiabatic ionisation energies and affinities, 88 agree within 0.02 eV (about 0.2% of an ionisation energy, or 1% of an affinity), and 9 differ by over 0.1 eV. In 8 of those Psi4's total energies are the higher, as they would be if it stopped in a higher state. The median difference is 0.3 meV. ", "doubts": ["Some of these results are doubtful; see the notes after them."], "ionisation": {"vertical_ionisation_energy": {"eV": {"ωB97M-V": 12.56, "PBE0-D3(BJ)": 12.43, "r²SCAN-D4": 12.24, "B2GP-PLYP-D3(BJ)": 12.62, "CCSD(T)": 12.8}, "agreement": "They agree on its sign, and span 0.56 eV (4% of ωB97M-V's).", "of_which_eV": {"spin–orbit": 0.0}}, "adiabatic_ionisation_energy": {"eV": {"ωB97M-V": 11.83, "PBE0-D3(BJ)": 11.68, "r²SCAN-D4": 11.57, "B2GP-PLYP-D3(BJ)": 11.84, "CCSD(T)": 11.98}, "agreement": "They agree on its sign, and span 0.41 eV (3% of ωB97M-V's).", "of_which_eV": {"zero-point": -0.15, "spin–orbit": 0.0}}, "the_ion's_relaxation_from_the_neutral's_structure_in_ωB97M-V_eV": -0.58, "the_orbital_that_is_emptied_in_ωB97M-V": {"percent_on": {"H 1s": 48, "F 2p": 27, "B 2p": 20, "beyond the free atoms' filled and partly filled shells": 5}, "rms_radius_Å": 1.4, "without_that_electron_it_is_a": "doublet"}}, "attachment": {"notes": ["At the neutral's structure, BH2F⁻ isn't bound in these calculations, so no vertical affinity is given.", "No form of BH2F⁻ was found that holds its electron and lies less than 1 eV above BH2F, in ωB97X-D3(BJ) and without zero-point energy."]}, "breaking": {"a_threshold_is": "The least energy that an electron has to bring, for two parts at rest in their lowest forms. An ion can appear later than that, since no barrier or rate of breaking is calculated, and attachment happens only at the molecule's resonances, which aren't calculated either. A negative threshold means that the step gives out energy. To break a bond into neutrals or an ion pair, an electron usually has to excite the molecule first, which can take several eV more than the energy given. Only the breaks that are listed were calculated, and another, such as one within a ligand or the loss of H2 or HX, may need less.", "breaks": [{"parts": [{"species": "BHF", "name": "fluorohydridoboron", "spins": {"BHF": "doublet", "BHF⁺": "singlet", "BHF⁻": "singlet"}, "in_ωB97M-V_eV": {"adiabatic ionisation energy": 7.82, "adiabatic electron affinity": 0.38}}, {"species": "H", "name": "hydrogen atom", "spins": {"H": "doublet", "H⁺": "singlet", "H⁻": "singlet"}, "in_ωB97M-V_eV": {"adiabatic ionisation energy": 13.45, "adiabatic electron affinity": 0.76}}], "thresholds": [{"bond dissociation energy at 0 K": "BH2F → BHF + H", "eV": {"ωB97M-V": 4.49, "PBE0-D3(BJ)": 4.27, "r²SCAN-D4": 4.23, "B2GP-PLYP-D3(BJ)": 4.38, "CCSD(T)": 4.46}, "agreement": "They agree on its sign, and span 0.26 eV (6% of ωB97M-V's).", "of_which_eV": {"zero-point": -0.31, "spin–orbit": 0.0}}, {"dissociative ionisation": "e⁻ + BH2F → BHF⁺ + H + 2 e⁻", "eV": {"ωB97M-V": 12.31, "PBE0-D3(BJ)": 12.37, "r²SCAN-D4": 12.39, "B2GP-PLYP-D3(BJ)": 12.31, "CCSD(T)": 12.36}, "agreement": "They agree on its sign, and span 0.08 eV (1% of ωB97M-V's).", "of_which_eV": {"zero-point": -0.24, "spin–orbit": 0.0}, "dissociation_energy_of_BH2F⁺_into_these_in_ωB97M-V_eV": 0.48}, {"dissociative ionisation": "e⁻ + BH2F → BHF + H⁺ + 2 e⁻", "eV": {"ωB97M-V": 17.94, "PBE0-D3(BJ)": 17.91, "r²SCAN-D4": 17.84, "B2GP-PLYP-D3(BJ)": 17.96, "CCSD(T)": 18.06}, "agreement": "They agree on its sign, and span 0.22 eV (1% of ωB97M-V's).", "of_which_eV": {"zero-point": -0.31, "spin–orbit": 0.0}, "dissociation_energy_of_BH2F⁺_into_these_in_ωB97M-V_eV": 6.11}, {"dissociative attachment": "e⁻ + BH2F → BHF⁻ + H", "eV": {"ωB97M-V": 4.1, "PBE0-D3(BJ)": 4.09, "r²SCAN-D4": 4.11, "B2GP-PLYP-D3(BJ)": 4.21, "CCSD(T)": 4.12}, "agreement": "They agree on its sign, and span 0.12 eV (3% of ωB97M-V's).", "of_which_eV": {"zero-point": -0.36, "spin–orbit": 0.0}}, {"dissociative attachment": "e⁻ + BH2F → BHF + H⁻", "eV": {"ωB97M-V": 3.72, "PBE0-D3(BJ)": 3.69, "r²SCAN-D4": 3.55, "B2GP-PLYP-D3(BJ)": 3.88, "CCSD(T)": 3.73}, "agreement": "They agree on its sign, and span 0.33 eV (9% of ωB97M-V's).", "of_which_eV": {"zero-point": -0.31, "spin–orbit": 0.0}}, {"ion pair": "e⁻ + BH2F → BHF⁺ + H⁻ + e⁻", "eV": {"ωB97M-V": 11.55, "PBE0-D3(BJ)": 11.78, "r²SCAN-D4": 11.71, "B2GP-PLYP-D3(BJ)": 11.8, "CCSD(T)": 11.64}, "agreement": "They agree on its sign, and span 0.25 eV (2% of ωB97M-V's).", "of_which_eV": {"zero-point": -0.24, "spin–orbit": 0.0}}]}, {"parts": [{"species": "BH2", "name": "boron dihydride", "spins": {"BH2": "doublet", "BH2⁺": "singlet", "BH2⁻": "triplet"}, "in_ωB97M-V_eV": {"adiabatic ionisation energy": 8.16, "adiabatic electron affinity": 0.27}}, {"species": "F", "name": "fluorine atom", "spins": {"F": "doublet", "F⁺": "triplet", "F⁻": "singlet"}, "in_ωB97M-V_eV": {"adiabatic ionisation energy": 17.43, "adiabatic electron affinity": 3.34}}], "thresholds": [{"bond dissociation energy at 0 K": "BH2F → BH2 + F", "eV": {"ωB97M-V": 7.31, "PBE0-D3(BJ)": 7.11, "r²SCAN-D4": 7.11, "B2GP-PLYP-D3(BJ)": 7.21, "CCSD(T)": 7.27}, "agreement": "They agree on its sign, and span 0.20 eV (3% of ωB97M-V's).", "of_which_eV": {"zero-point": -0.22, "spin–orbit": 0.0}}, {"dissociative ionisation": "e⁻ + BH2F → BH2⁺ + F + 2 e⁻", "eV": {"ωB97M-V": 15.47, "PBE0-D3(BJ)": 15.54, "r²SCAN-D4": 15.66, "B2GP-PLYP-D3(BJ)": 15.42, "CCSD(T)": 15.48}, "agreement": "They agree on its sign, and span 0.24 eV (2% of ωB97M-V's).", "of_which_eV": {"zero-point": -0.14, "spin–orbit": 0.0}, "dissociation_energy_of_BH2F⁺_into_these_in_ωB97M-V_eV": 3.64}, {"dissociative ionisation": "e⁻ + BH2F → BH2 + F⁺ + 2 e⁻", "eV": {"ωB97M-V": 24.74, "PBE0-D3(BJ)": 24.54, "r²SCAN-D4": 24.64, "B2GP-PLYP-D3(BJ)": 24.58, "CCSD(T)": 24.59}, "agreement": "They agree on its sign, and span 0.20 eV (1% of ωB97M-V's).", "of_which_eV": {"zero-point": -0.22, "spin–orbit": 0.0}, "dissociation_energy_of_BH2F⁺_into_these_in_ωB97M-V_eV": 12.91}, {"dissociative attachment": "e⁻ + BH2F → BH2⁻ + F", "eV": {"ωB97M-V": 7.04, "PBE0-D3(BJ)": 6.71, "r²SCAN-D4": 6.63, "B2GP-PLYP-D3(BJ)": 7.07, "CCSD(T)": 7.01}, "agreement": "They agree on its sign, and span 0.44 eV (6% of ωB97M-V's).", "of_which_eV": {"zero-point": -0.24, "spin–orbit": 0.0}}, {"dissociative attachment": "e⁻ + BH2F → BH2 + F⁻", "eV": {"ωB97M-V": 3.98, "PBE0-D3(BJ)": 3.89, "r²SCAN-D4": 3.83, "B2GP-PLYP-D3(BJ)": 3.86, "CCSD(T)": 3.92}, "agreement": "They agree on its sign, and span 0.15 eV (4% of ωB97M-V's).", "of_which_eV": {"zero-point": -0.22, "spin–orbit": 0.0}}, {"ion pair": "e⁻ + BH2F → BH2⁺ + F⁻ + e⁻", "eV": {"ωB97M-V": 12.14, "PBE0-D3(BJ)": 12.32, "r²SCAN-D4": 12.37, "B2GP-PLYP-D3(BJ)": 12.06, "CCSD(T)": 12.14}, "agreement": "They agree on its sign, and span 0.31 eV (3% of ωB97M-V's).", "of_which_eV": {"zero-point": -0.14, "spin–orbit": 0.0}}]}], "notes": ["In ωB97M-V the lowest dissociative ionisation here is e⁻ + BH2F → BHF⁺ + H + 2 e⁻, at 12.31 eV. It's the lowest in the other methods too.", "In ωB97M-V the lowest dissociative attachment here is e⁻ + BH2F → BHF + H⁻, at 3.72 eV. Another is lower in B2GP-PLYP-D3(BJ)."]}, "structures": [{"species": "BH2F", "spin": "singlet", "in_ωB97X-D3(BJ)": {"parts": [{"part": "B", "count": 1, "Hirshfeld_charge_e": 0.26}, {"part": "H", "count": 2, "distances_Å": {"B–H": 1.198}, "Hirshfeld_charge_e": -0.06}, {"part": "F", "count": 1, "distances_Å": {"B–F": 1.325}, "Hirshfeld_charge_e": -0.14}], "angles_degrees": {"F–B–H": [118], "H–B–H": [125]}, "zero_point_energy_eV": 0.615, "harmonic_wavenumbers_cm⁻¹": "1018 1085 1179 1357 2587 2690", "atoms_Å": "B 0.000 0.000 0.000; H 0.314 -0.761 -0.870; H -0.028 1.191 -0.118; F -0.339 -0.512 1.174"}}, {"species": "BH2F⁺", "spin": "doublet", "⟨S²⟩_in_ωB97M-V": 0.75, "starts_relaxed": {"by the learned potential": 20, "by DFT": 8}, "in_ωB97X-D3(BJ)": {"parts": [{"part": "B", "count": 1, "Hirshfeld_charge_e": 0.58, "Hirshfeld_spin": 0.31}, {"part": "H", "count": 2, "distances_Å": {"B–H": 1.285}, "Hirshfeld_charge_e": 0.19, "Hirshfeld_spin": 0.29}, {"part": "F", "count": 1, "distances_Å": {"B–F": 1.241}, "Hirshfeld_charge_e": 0.05, "Hirshfeld_spin": 0.12}], "angles_degrees": {"F–B–H": [135, 136], "H–B–H": [89]}, "zero_point_energy_eV": 0.461, "harmonic_wavenumbers_cm⁻¹": "439 684 874 1546 1675 2213", "atoms_Å": "B 0.000 0.000 0.000; H 0.964 0.770 0.361; H 0.365 -0.852 0.888; F -0.901 0.063 -0.851"}}], "notes_on_the_results": {"doubts": ["The singlet of BH2⁻ lies too close to its triplet to be sure of its spin."]}, "run_times": ["ωB97X-D3(BJ) relaxations of a neutral species, with its vibrations, and its single points in four functionals and with spin–orbit coupling, and its ions at that structure, its Hartree–Fock orbitals and its dipole in small fields, in PySCF, 5 runs (1 to 4 atoms): 6 to 65 s each on 4 vCPUs (AMD EPYC).", "CCSD(T) in a quadruple-zeta basis, in PySCF, 14 runs (1 to 4 atoms): 4 to 15 s each on 4 vCPUs (AMD EPYC).", "search over the ions' shapes, conformers and spins, with the learned potential OrbMol-v2, 3 runs (3 to 4 atoms): 17 to 21 s each on 4 vCPUs (AMD EPYC).", "ωB97X-D3(BJ) relaxations of a cation, with its vibrations, and its single points in four functionals and with spin–orbit coupling, in PySCF, 5 runs (1 to 4 atoms): 4 to 55 s each on 4 vCPUs (AMD EPYC, Intel Xeon).", "ωB97X-D3(BJ) relaxations of an anion, in PySCF (4 atoms): 36 s on 4 vCPUs (AMD EPYC).", "ωB97X-D3(BJ) relaxations of an anion, with its vibrations, and its single points in four functionals and with spin–orbit coupling, in PySCF, 4 runs (1 to 3 atoms): 4 to 53 s each on 4 vCPUs (AMD EPYC)."]}